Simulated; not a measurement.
{"material": "amorphous Zr₅₄Hf₃₈Lu₈ oxide", "nominal_atomic_percent": {"Hf": 12.84, "Lu": 2.7, "O": 66.22, "Zr": 18.24}, "how_its_cells_were_made": "The learned potential PET-MAD-S 1.6 cooled 6 melts of about 99 atoms (starting temperature 4300 to 4400 K) at 95 to 280 K/ps, with its pressure corrected to DFT's, to 45% of their starting temperature, and then to 300 K in a few ps. VASP, in r²SCAN+rVV10 without spin, then relaxed each glass's atoms and volume at 0 K. Springs kept the hot anions from pairing. So fast a quench leaves more disorder than a real glass has, and the composition may really crystallise or unmix.", "cell": "Number 3 of 6. One cell's values scatter about the glass's.", "atoms_in_the_cell": {"Hf": 13, "Lu": 2, "O": 65, "Zr": 18}, "structure": {"method": "A learned potential's quench, last relaxed in r²SCAN+rVV10 by our DFT code.", "cubic_cell_side_angstrom": 10.726, "positions_angstrom": {"Hf": [[0.14, 0.94, 8.0], [1.65, 6.72, 4.17], [5.21, 10.05, 4.61], [5.77, 6.92, 6.62], [2.04, 9.12, 6.26], [4.2, 6.26, 10.49], [8.89, 6.9, 2.26], [10.26, 4.03, 2.78], [4.3, 1.64, 0.42], [8.98, 5.83, 5.27], [6.66, 4.44, 1.85], [2.81, 6.0, 7.16], [9.7, 4.4, 9.88]], "Lu": [[4.03, 1.07, 7.29], [5.97, 9.62, 1.37]], "O": [[9.67, 2.02, 6.8], [4.56, 5.28, 6.34], [10.4, 7.99, 1.53], [9.37, 7.51, 6.51], [7.82, 3.53, 9.71], [4.3, 9.36, 2.85], [0.98, 5.82, 6.02], [0.81, 5.47, 9.38], [7.57, 5.95, 0.91], [5.35, 3.47, 0.39], [8.35, 10.31, 6.58], [2.8, 5.11, 3.88], [2.2, 4.06, 7.25], [1.64, 7.66, 7.71], [1.23, 2.24, 5.36], [4.92, 5.73, 1.51], [7.29, 2.43, 4.75], [2.8, 10.06, 7.89], [0.05, 8.07, 9.75], [7.04, 5.57, 5.74], [7.62, 2.68, 1.68], [9.19, 10.54, 3.98], [1.46, 3.23, 2.57], [6.29, 3.09, 7.21], [4.23, 7.38, 8.1], [3.68, 4.91, 9.02], [6.22, 0.78, 0.4], [0.9, 10.24, 0.73], [1.97, 1.65, 8.06], [2.52, 5.22, 0.64], [8.96, 6.28, 9.41], [5.41, 4.18, 3.38], [0.8, 8.58, 4.71], [9.92, 4.04, 4.82], [9.57, 5.03, 7.24], [1.84, 0.37, 2.86], [2.76, 7.8, 10.6], [6.51, 10.68, 3.24], [8.26, 5.04, 3.15], [0.12, 3.12, 8.73], [5.39, 8.07, 10.55], [2.05, 7.52, 2.32], [3.89, 2.24, 2.33], [3.29, 10.6, 5.29], [5.83, 8.41, 5.39], [8.92, 0.36, 1.29], [10.03, 2.05, 2.97], [9.94, 0.55, 9.7], [3.79, 10.31, 0.39], [4.15, 2.42, 5.37], [3.07, 7.46, 5.55], [10.23, 5.37, 1.05], [10.58, 6.05, 3.51], [8.61, 7.63, 4.12], [4.25, 2.32, 9.13], [8.1, 9.26, 9.63], [2.21, 2.13, 0.17], [6.01, 5.72, 9.45], [7.87, 8.42, 1.21], [10.01, 2.87, 0.52], [7.46, 1.1, 8.62], [5.93, 0.37, 6.27], [0.28, 10.06, 6.76], [6.91, 7.78, 7.98], [5.18, 10.31, 8.65]], "Zr": [[2.57, 1.79, 4.12], [9.72, 9.44, 0.23], [5.61, 3.81, 5.32], [7.71, 1.64, 6.58], [2.51, 9.44, 1.85], [10.48, 6.86, 8.03], [7.02, 9.84, 8.01], [2.19, 3.4, 9.2], [0.32, 3.72, 6.48], [8.12, 1.58, 10.54], [0.58, 1.46, 1.37], [9.6, 9.21, 5.27], [8.14, 1.26, 3.15], [3.46, 4.33, 2.26], [0.99, 6.77, 0.43], [5.8, 3.79, 9.08], [7.32, 7.27, 10.05], [3.76, 9.06, 9.26]]}}, "density": {"method": "The volume that VASP's r²SCAN+rVV10 gave after the learned potential's quench.", "known_error": "It was 4% from the measured density (root mean square) in 45 oxide glasses and dense films.", "g_per_cm3": 7.2}, "thermal_conductivity": {"method": "Calculated by the harmonic theory of Allen and Feldman, in r²SCAN+rVV10 without spin, by our plane-wave PAW DFT code. That relaxed the cell's atoms again at its volume, to 0.003 eV/Å, and found its force constants by perturbation theory, at 500 eV and Γ. They were interpolated to 4×4×4 wavevectors, with the long-ranged forces of the Born charges. A mode's diffusivity sums its couplings to the others by the heat flux, and we gave that sum's delta function a Gaussian's standard deviation of 1.1 meV, which is four spacings of the lower half of the modes. The modes have Bose–Einstein statistics, and the structure is frozen at every temperature. Anharmonicity, the long free paths of sound waves, any electrons' heat and a film's interfaces are left out.", "known_error": "It usually reads low, and it failed its check on films. For about 55 bulk oxide glasses at room temperature, it gave a median 0.8 of the measured value, and 0.65 to 1.1 for eight in ten. About a quarter of those were measured as diffusivities, which we multiplied by our own heat capacities. For 19 oxide and nitride films the median was 0.8 too, but that range was 0.5 to 1.6, and it predicted the changes between one laboratory's films no better than assuming none. In–Zn and In–Ga–Zn oxides read 0.45 to 0.75, and no oxide of Hf or Zr could be checked. Other temperatures are nearly unchecked, and the cold values can be much lower still, as Si₃N₄'s was at 100 K.", "cautions": ["Some of these results are doubtful; see the notes after them."], "at_300_k_w_per_m_k": 0.929, "along_x_y_and_z_at_300_k_w_per_m_k": [0.928, 0.934, 0.926], "by_temperature_w_per_m_k": {"100 K": 0.45, "150 K": 0.633, "200 K": 0.767, "250 K": 0.862, "300 K": 0.929, "400 K": 1.01, "500 K": 1.06, "600 K": 1.09}, "notes_on_the_results": {"cautions": ["In this cell, the Bragg reflections are near or over our limit for a glass, so there may be some crystalline order."]}}, "dielectric_response": {"method": "Perturbation theory in r²SCAN+rVV10 by our DFT code, on a shifted 2×2×2 mesh, with the ions' part from the harmonic modes at Γ. One soft mode can dominate that part in a cell.", "known_error": "These weren't themselves checked against measurements. In 356 oxide cells both constants were a median 2% above those of a method in VASP, whose static constant erred by about 25% against measured oxides. That one was 1.6 to 1.8 times too high for five of nine films with much La or Zr, and only 0.4 to 0.6 of the four highest measured constants, those of Nb₂O₅, SrTa₂O₆, LaLuO₃ and a bismuth borate.", "electronic_dielectric_constant": 4.52, "static_dielectric_constant": 24.2, "mean_born_charges_e": {"Hf": 4.96, "Lu": 3.85, "O": -2.57, "Zr": 5.27}}, "notes_on_the_results": {"remarks": ["2 of the 6 melts showed Bragg peaks at first, and ended amorphous only when cooled again, faster."]}, "run_times": ["r²SCAN+rVV10 relaxation, perturbation theory with a field and Allen–Feldman sums in our DFT code (98 atoms): 655 s on 16 vCPUs (AMD EPYC)."]}